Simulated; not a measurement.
{"formula": "Nd3Ga3Ge2O10S3", "space_group": "P-62c", "property": "relaxed structure and ground state", "method": {"name": "AM05", "program": "VASP 6.6.1", "in_general": "The crystal is relaxed with density functional theory in VASP, a plane-wave PAW code, using AM05, a GGA functional, with spin. DFT starts from a learned potential's guess (PET-MAD or PET-OMat) where that lies near the starting structure, and from the starting structure too where the guess goes far. A few collinear magnetic orders are tried wherever a moment survives, and the relaxation keeps the starting symmetry unless such an order lowers it. All this is at 0 K, for perfectly ordered crystals, without zero-point energy, spin–orbit coupling, a Hubbard U or long-range dispersion forces. VASP gives the energies, forces and stresses, and our own optimiser moves the atoms and the cell, with the stress corrected for the finite cutoff.", "caveats": ["Holding 4f in the core can leave false steps in formation energy against La and Lu, which keep it in the valence. We haven't measured them in AM05. A frozen 4f shell overstates the lanthanides' contraction. In our r²SCAN tests against measured cells, insulators' volumes were typically 2% too large with Pr or Nd and 1 to 2% too small with Dy to Tm, against 0.5% too large with Y, La or Lu.", "The starting structure is from Yan et al., Dalton Transactions, 2025, doi:10.1039/d5dt01100k, with one misprinted coordinate corrected.", "Our PAW files hold the 4f electrons of Nd in the core, as those of a trivalent ion, so its 4f moments and levels are left out unless a method treats that shell by name."]}, "notes": ["Nd is calculated as trivalent, with its 4f electrons held in the core, so their moment and levels are left out.", "Holding 4f in the core can leave false steps in formation energy against La and Lu, which keep it in the valence. We haven't measured them in AM05. A frozen 4f shell overstates the lanthanides' contraction. In our r²SCAN tests against measured cells, insulators' volumes were typically 2% too large with Pr or Nd and 1 to 2% too small with Dy to Tm, against 0.5% too large with Y, La or Lu."], "structure": {"cell": {"a": 10.045, "c": 7.327}, "sites": [["Nd", "6h", 0.0319, 0.3868, 0.25], ["Ga", "6g", 0.8089, 0, 0], ["Ge", "4f", "1/3", "2/3", 0.0051], ["O", "2c", "1/3", "2/3", 0.25], ["O", "6g", 0.1796, 0, 0], ["O", "12i", 0.1578, 0.503, 0.5379], ["S", "6h", 0.0241, 0.6921, 0.25]], "relaxed_in": "AM05", "starting_structure": "a measured one, from a paper's table", "before_relaxation": {"space_group": "P-62c", "cell": {"a": 10.068, "c": 7.38}, "sites": [["Nd", "6h", 0.0252, 0.3821, 0.25], ["Ga", "6g", 0.8088, 0, 0], ["Ge", "4f", "1/3", "2/3", 0.0101], ["O", "2c", "1/3", "2/3", 0.25], ["O", "6g", 0.1778, 0, 0], ["O", "12i", 0.1594, 0.5029, 0.5357], ["S", "6h", 0.0183, 0.6896, 0.25]]}}, "values": {"volume_Å3_per_atom": 15.24, "density_g_per_cm3": 5.41, "band_gap_eV": 3.2, "magnetic_order_without_4f_moments": "none"}, "notes_on_the_results": {"notes": ["Relaxed Nd₃Ga₃Ge₂O₁₀S₃: space group P-62c, 42 atoms in the primitive cell, 15.24 Å³ per atom, 5.41 g/cm³", "Neighbours: Nd has 7 O at 2.33 to 2.93 Å and 2 S at 3.08 and 3.11 Å [1 more S at 3.91 Å]. Ga has 2 O at 1.86 Å (114° apart) and 2 S at 2.25 Å [GaO₂S₂ tetrahedron, angles 104 to 114°]. Ge has 4 O (3 at 1.74 and 1 at 1.79 Å) [GeO₄, with angles of 100 and 117°]. O1 has 2 Ge at 1.79 Å (180° apart) and 3 Nd at 2.93 Å. O2 has 2 Ga at 1.86 Å (126° apart) and 2 Nd at 2.67 Å. O3 has 1 Ge at 1.74 Å and 2 Nd at 2.33 and 2.44 Å. S has 2 Ga at 2.25 Å (109° apart) and 2 Nd at 3.08 and 3.11 Å. The shortest Ga–Ga distance is 3.33 Å, Nd–Ge 3.43 Å, Ge–Ge 3.59 Å, Nd–Ga 3.59 Å and Nd–Nd 3.71 Å.", "Elemental O couldn't be calculated in AM05, so there is no formation energy.", "Elemental S couldn't be calculated in AM05, so there is no formation energy.", "Magnetism: no moments survive from a start with parallel spins. Nd's 4f moment is left out, since its 4f electrons are held in the core.", "Band gap (AM05): 3.20 eV. Whether it is direct is left open, since the calculated cell is nearly 2 copies of a smaller one, whose bands it folds together."]}, "run_times": {"this_calculation": ["The learned potential PET-OMat, first guess at the structure, which DFT may not use (42 atoms): 10 s on 4 vCPUs (Intel Xeon).", "VASP, AM05 single point, 2 runs (42 atoms): 1.8 min (12 k-points, spin-polarised, light settings) and 7.6 min (36 k-points) on 32 vCPUs.", "The learned potential PET-OMat, finite-difference Hessian to precondition DFT's relaxation (42 atoms): 14 s on 4 vCPUs (AMD EPYC).", "VASP, AM05 relaxation (42 atoms, 12 k-points, 4 steps): 8.8 min on 32 vCPUs (AMD EPYC).", "VASP, AM05 single point with band energies (42 atoms, 36 k-points, bands at 36 k-points): 9.5 min on 32 vCPUs (Intel Xeon).", "Together these used 15 vCPU-hours."]}}